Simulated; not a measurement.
{"formula": "Ca2Pt2Ga", "space_group": "C2/c", "property": "surface energy and work function", "of": {"face": "(0 0 1)", "terminations": ["half a plane of Ga, with Ca at 0.76 Å beneath it as cut", "half a plane of Ga, with Ca at 0.76 Å beneath it as cut"]}, "method": {"name": "r²SCAN on a slab", "program": "dft", "known_error": "In our r²SCAN tests, work functions were 0.2 eV too low on average and up to 0.7 (37 faces of 16 crystals), and five elements' mean surface energies within 21% of measurement; compounds' are untested."}, "notes": ["The surface stress is rough: in our test on one face of a metal, it went from 0.8 to 1.9 N/m with the mesh and the thickness.", "The cut leaves half of one plane on each side, and a face that ends in a whole plane can have very different values.", "The cut breaks 14.4 Ca–Ga (3.31 to 3.42 Å), 14.4 Ca–Pt (3.07 to 3.09 Å), 10.8 Ca–Ca (3.60 to 3.62 Å) and 7.2 Pt–Ga (2.53 to 2.57 Å) bonds per nm², for the two new faces together.", "The slab's two sides end in the same planes, but their atoms may lie differently, so its energy and stress are their means, and any pair of numbers has one for each.", "The slab is bare and stoichiometric. A learned potential (PET-OMat) chose its cut and starting positions, from which r²SCAN relaxed it, with its middle held. A reconstruction may have been missed, and no other thickness was tried.", "The values leave out spin–orbit coupling."], "values": {"mean_surface_energy_J_per_m2": 1.1, "work_function_eV": [3.08, 3.03], "mean_tensile_surface_stress_averaged_over_directions_N_per_m": 1.3, "outer_atoms_move_out_from_slab_middle_A": [{"Ga": -0.2}, {"Ga": -0.2}]}, "structure": {"cell": {"a": 9.816, "b": 5.656, "c": 7.786, "beta": 102.49}, "sites": [["Ca", "8f", 0.1499, 0.1365, 0.1496], ["Pt", "8f", 0.1303, 0.3658, 0.5031], ["Ga", "4e", 0, 0.6264, 0.25]], "relaxed_in": "r²SCAN", "starting_structure": "a calculated one from the Materials Project", "slab": {"atoms": 40, "thickness_A": 15.2, "surface_cell": {"a": 5.66, "b": 9.8, "gamma": 89.9}}}, "ground_state": {"method": "r²SCAN", "program": "dft", "energy_above_hull_meV_per_atom": 0, "magnetic_order": "none"}, "notes_on_the_results": {"notes": ["Another cut of this face gives 1.13 J/m², as the mean of its two sides.", "Another cut of this face gives 1.11 J/m²."]}, "run_times": {"this_property": ["The learned potential PET-OMat, first guess at the structure, which DFT may not use (10 atoms): 7 s on 4 vCPUs (AMD EPYC).", "The learned potential PET-OMat, screening and relaxations of candidate slabs, 3 runs (at most 112 atoms): from 34 s (1 face) to 2.2 min (15 faces) on 16 vCPUs, summing to 3.8 min.", "r²SCAN relaxation in a fixed cell, 5 runs (cell with vacuum): from 51 s (30 atoms, 35 k-points, 5 steps) to 2.7 min (40 atoms, 28 k-points, 6 steps) on 16 vCPUs (AMD EPYC), summing to 6.9 min.", "r²SCAN single point, 10 runs: from 24 s (10 atoms, 900 k-points) to 2.1 min (40 atoms, 60 k-points, cell with vacuum) on 16 vCPUs (AMD EPYC), summing to 12 min.", "Together these used 6.0 vCPU-hours.", "These runs were for 5 cuts of its faces together."]}}